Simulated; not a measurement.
{"formula": "TiNi3Ga2", "space_group": "P-3m1", "property": "Bader charges", "method": {"name": "r²SCAN, with Bader's analysis of the density", "program": "our DFT code", "known_error": "In our tests on over 100 crystals, our DFT code's and VASP's mean charges of an element differed by 0.01 e in the median, and by about 0.3 e at most, in perchlorates, where our DFT code's match a calculation with all the electrons."}, "notes": ["Sites are numbered by element in the order of the structure's list, and are given only where an element's atoms differ by 0.05 e or more.", "A Bader charge is not an oxidation state: in a salt it's usually smaller, and in an alloy it also counts how the atoms share the space.", "Our own script averages the atoms' charges, and gives any maximum of the density on a bond between two like atoms of a non-metal or metalloid to those atoms.", "Electrons between the atoms, as in an electride, count as an atom's unless the density has a maximum there."], "structure": {"cell": {"a": 4.112, "c": 10.055}, "sites": [["Ti", "2d", "1/3", "2/3", 0.1662], ["Ni", "2c", 0, 0, 0.2541], ["Ni", "2d", "1/3", "2/3", 0.4186], ["Ni", "2d", "1/3", "2/3", 0.9149], ["Ga", "1a", 0, 0, 0], ["Ga", "1b", 0, 0, 0.5], ["Ga", "2d", "1/3", "2/3", 0.6698]], "relaxed_in": "r²SCAN", "starting_structure": "a calculated one from the Alexandria database"}, "values": {"mean_charges_e": {"Ti": 1.41, "Ni": -0.57, "Ga": 0.15}, "charges_of_unlike_sites_e": {"Ni1": -0.59, "Ni2": -0.42, "Ni3": -0.71, "Ga1": -0.02, "Ga2": 0.35, "Ga3": 0.14}, "mean_basin_volumes_Å3": {"Ti": 9.3, "Ni": 13.0, "Ga": 12.6}}, "ground_state": {"method": "r²SCAN", "program": "our DFT code", "energy_above_hull_meV_per_atom": 23, "magnetic_order": "none"}, "run_times": {"this_property": ["Our DFT code, r²SCAN single point with Bader charges (12 atoms, 576 k-points): 43 s on 4 vCPUs (AMD EPYC)."]}}